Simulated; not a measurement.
{"formula": "SrCaTi2N4", "space_group": "P4mm", "property": "piezoelectric response", "method": {"name": "r²SCAN, from the Berry phases and stresses of strained cells, the Born charges and the vibrations at Γ, at 0 K", "program": "dft", "known_error": "In our tests of r²SCAN on three crystals like wurtzite, d₃₃ was 2 to 20% from the measured one, and a soft crystal's coefficients, or those whose electrons' and atoms' parts largely cancel, can be much further off."}, "notes": ["The coefficients are the independent ones of one domain, in Voigt's notation, with x along a and y in the plane of a and b. e is for a held strain, and d for a free crystal. Both change sign in the inverted crystal.", "The remaining notes are on the crystal's structure and ground state.", "The gap in r²SCAN is typically 20 to 30% too narrow, by our tests."], "caution": "Some of these results are doubtful; see the notes after them.", "structure": {"cell": {"a": 3.834, "c": 7.605}, "sites": [["Sr", "1a", 0, 0, 0], ["Ca", "1b", 0.5, 0.5, 0.3117], ["Ti", "1a", 0, 0, 0.5708], ["Ti", "1b", 0.5, 0.5, 0.7496], ["N", "1a", 0, 0, 0.3311], ["N", "1b", 0.5, 0.5, 0.9914], ["N", "2c", 0.5, 0, 0.6618]], "relaxed_in": "r²SCAN", "starting_structure": "a calculated one from the Open Quantum Materials Database"}, "values": {"largest_longitudinal_e_C_per_m2": 0.89, "largest_longitudinal_d_pC_per_N": 8.1, "largest_shear_d_pC_per_N": 21.0, "size_of_hydrostatic_d_pC_per_N": 0.1, "largest_longitudinal_g_mV_m_per_N": 29.9, "largest_thickness_coupling_k2_percent": 1.6, "largest_shear_thickness_coupling_k2_percent": 7.2, "largest_clamped_film_e31f_C_per_m2": 1.33, "largest_harvesting_figure_GPa": 6.7, "e_C_per_m2": {"e15": -1.12, "e31": -0.15, "e33": 0.17}, "d_pC_per_N": {"d15": -21.0, "d31": -0.7, "d33": 1.3}, "elastic_constants_GPa": {"C11": 187, "C12": 173, "C13": 79.6, "C33": 210, "C44": 53.2, "C66": 131}}, "ground_state": {"method": "r²SCAN", "program": "dft", "energy_above_hull_meV_per_atom": 10, "magnetic_order": "none"}, "notes_on_the_results": {"notes": ["The longitudinal e is largest in size along any direction 56° from c, at −0.89 C/m². Of that, −0.04 comes from the electrons with the atoms held, and −0.85 from the atoms' shifts, to which the vibration at 114 cm⁻¹ (59% Ca, 21% N and 16% Ti, by kinetic energy) gives −0.89.", "A plate's most nearly longitudinal thickness vibration has a coupling k² of up to 1.6%, with the plate's normal along (x, y, z) = (0.82, 0.00, 0.58). Along it, the static permittivity with the cell held is 29.2, and the stiffness against stretching is 189 GPa. A shear thickness vibration's k² is up to 7.2%, with the normal along any direction normal to c. Its motion is along (x, y, z) = (0.00, 0.00, 1.00) if the normal lies along x, with an e of 1.12 C/m² in size and a stiffness at zero field of 53.2 GPa. The static permittivity along that normal is 34.4.", "In a film that its substrate holds in the plane, the transverse coefficient e₃₁,f, which is the charge on its faces for a stretch in the plane, is up to 1.33 C/m² in size, with the film's normal along any direction 57° from c. With that normal, e₃₁,f is +1.32 C/m² for a stretch along (x, y, z) = (−0.54, 0.00, 0.84) if the normal lies between x and z, against +0.38 for one across that. Of the +1.32, +0.04 comes from the electrons with the atoms held, and +1.28 from the atoms' shifts, to which the vibration at 114 cm⁻¹ (59% Ca, 21% N and 16% Ti, by kinetic energy) gives +1.32. The harvesting figure e₃₁,f²/ε is up to 6.7 GPa, with the normal along (x, y, z) = (0.57, 0.57, 0.60), where e₃₁,f is 1.31 C/m² in size and the film's relative permittivity is 29.3.", "In size, the largest longitudinal d is 8.1 pC/N, along any direction 56° from c. The largest voltage coefficient g of a plate with electrodes on its faces, which is d over the free crystal's permittivity, both along its normal, is 29.9 mV m/N, along any direction 51° from c. The largest shear coefficient of any cut is 21.0 pC/N in size, with the field along any direction normal to c, and the shear in a plane that contains the field. The hydrostatic coefficient, which is the polarisation that an equal pressure on all sides gives, is 0.1 pC/N in size. For a field along the polar axis, in whichever sense gives the larger result, the least of the three principal strain coefficients is −0.7 pC/N. That is no further from zero than its error of 0.8 pC/N, so its sign isn't settled."]}, "run_times": {"this_property": ["r²SCAN DFPT Γ-point phonons, permittivity and Born charges with their ground state (8 atoms, 192 k-points, further k-points of its own for the field's response): 24 s on 16 vCPUs (AMD EPYC).", "r²SCAN single point with Berry-phase polarisation, 5 runs (8 atoms, 405 k-points): 16 to 36 s each on 4 vCPUs, summing to 2.0 min.", "Together these used 15 vCPU-minutes."]}}